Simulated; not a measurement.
{"formula": "MnF2", "space_group": "Fm-3m", "property": "band gap", "method": {"name": "HSE06, without phonons or spin–orbit coupling", "program": "dft"}, "notes": ["Whether the gap is direct is judged in the zone of the magnetic cell, which is 4 times as large as the crystal's primitive cell and folds its bands.", "Excitations within a partly filled d shell can absorb light far below this gap.", "The remaining notes are on the crystal's structure and ground state.", "r²SCAN+U can choose the wrong magnetic order, or give one to a crystal that really has none."], "caution": "The crystal's structure or ground state is in some doubt; see the notes after the results.", "structure": {"cell": {"a": 5.173}, "sites": [["Mn", "4a", 0, 0, 0], ["F", "8c", 0.25, 0.25, 0.25]], "relaxed_in": "r²SCAN+U (U = 1.7 eV on Mn)", "starting_structure": "a calculated one from the Alexandria database"}, "values": {"band_gap_eV": 5.3, "gap_type": "direct", "least_direct_gap_eV": 5.3, "sizes_of_the_largest_moments_within_atomic_spheres_μB": {"Mn": 4.41}}, "measured": ["Measured on MnF2 (phase not stated): band gap 9.9 eV (polymorph uncertain).", "Measured on MnF2 (rutile, P42/mnm): band gap 9.0 eV.", "Measured on MnF2 (rutile, P42/mnm): ordered moment 5 μB (for Mn).", "Measured on MnF2 (P42/mnm): ordered moment 5.12 μB (for Mn, neutron powder diffraction)."], "ground_state": {"method": "r²SCAN+U", "program": "dft", "energy_above_hull_meV_per_atom": 27, "band_gap_eV": 4.11, "magnetic_order": "antiferromagnetic"}, "notes_on_the_results": {"notes": ["The remaining notes are on the crystal's structure and ground state.", "The crystal lies 27 meV per atom above another structure of this formula, a measured one (COD 9007535) in space group P4_2/mnm."], "on_the_method": {"known_error": "We have no test on such salts of divalent manganese, and in our tests on ten ionic halides without moments, to which it gave 4 to 6 eV, HSE06 was 1.1 to 2.6 eV narrower than the measured band gap."}}, "run_times": {"this_property": ["HSE06 single point with band energies (12 atoms, 75 k-points, bands at 4 k-points, spin-polarised): 21 s on 16 vCPUs (AMD EPYC)."]}}